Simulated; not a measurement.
{"formula": "CaIrSiO6", "space_group": "P-31c", "property": "altermagnetism and spin splitting", "method": {"name": "r²SCAN", "program": "dft", "known_error": "Its classing of a given order agreed with a second analysis for all 137 antiferromagnets in our tests, so it is as sure as the calculated order and structure."}, "notes": ["These values belong to the calculated collinear order, which may well not be the real one, and another order would have others.", "The values leave out spin–orbit coupling.", "The remaining notes are on the crystal's structure and ground state.", "The magnetic orders were compared without spin–orbit coupling, which is strong on Ir, and can change which is lowest.", "r²SCAN can choose the wrong magnetic order, or give one to a crystal that really has none."], "caution": "The crystal's structure or ground state is in some doubt; see the notes after the results.", "structure": {"cell": {"a": 4.924, "c": 10.038}, "sites": [["Ca", "2b", 0, 0, 0], ["Ir", "2c", "1/3", "2/3", 0.25], ["Si", "2d", "2/3", "1/3", 0.25], ["O", "12i", 0.0218, 0.3805, 0.65]], "relaxed_in": "r²SCAN", "starting_structure": "a calculated one from the Alexandria database"}, "values": {"is_altermagnet": false, "largest_spin_moment_within_a_sphere_μB": 1.07}, "ground_state": {"method": "r²SCAN", "program": "dft", "energy_above_hull_meV_per_atom": 73, "magnetic_order": "antiferromagnetic", "kind_of_order_is_decided_in_this_method": false}, "notes_on_the_results": {"notes": ["In the calculated order, spins are opposed in 2/3 of the Ir–Ir pairs at 4.92 Å and in 1/3 at 5.77 Å. The real crystal's pattern can be another.", "It isn't an altermagnet, since a translation takes one spin's atoms to the other's, which makes the two spins' bands the same at every k-point. None of the orders that were searched is one.", "The remaining notes are on the crystal's structure and ground state.", "The magnetic order is undecided, since the states that were compared may fill their orbitals differently.", "Without a U, the gap in r²SCAN of a compound with moments on an open d shell can be several times too narrow."]}}